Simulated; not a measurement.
{"formula": "FeCoPd4", "space_group": "C2/m", "property": "plasma frequency and Fermi velocity", "method": {"name": "r²SCAN", "program": "The DFT code and BoltzTraP2 26.3.1", "known_error": "In our tests on 28 metals, its plasma frequencies missed the measured ones by 13% in the median and were mostly too high, most of all in the magnets Fe and FeSn, at 1.7 and 2.6 times the measured."}, "notes": ["BoltzTraP2 interpolated the bands from 5109 irreducible k-points. The sums over the Fermi surface are at 300 K, without spin–orbit coupling. The plasma frequency is Drude's, unscreened. All electrons are taken to have one mean free path λ, which isn't calculated. Correlations that make electrons heavier are left out.", "These are the figures of the magnetic order that is given, and can change much with that order.", "The remaining notes are on the crystal's structure and ground state.", "r²SCAN puts the magnetic metals Cr, Fe and Co too low in energy beside many of their compounds, so one that has been made can seem unstable, most of all where that element is among its competing phases.", "r²SCAN can give a metal moments that are too large, or that the real one lacks, and can choose the wrong order."], "values": {"plasma_frequency_eV": 5.65, "rms_fermi_velocity_1e5_m_per_s": 6.04, "resistivity_times_mean_free_path_1e-16_ohm_m2": 11.2, "lowest_plasma_frequency_eV": 5.45, "highest_plasma_frequency_eV": 5.87, "resistivity_times_mean_free_path_along_best_axis_1e-16_ohm_m2": 10.6, "resistivity_times_mean_free_path_along_worst_axis_1e-16_ohm_m2": 11.9, "spin_polarisation_of_current_percent": 47}, "structure": {"cell": {"a": 4.6, "b": 8.316, "c": 4.592, "beta": 107.07}, "sites": [["Fe", "2a", 0, 0, 0], ["Co", "2d", 0, 0.5, 0.5], ["Pd", "4g", 0, 0.339, 0], ["Pd", "4h", 0, 0.1608, 0.5]], "relaxed_in": "r²SCAN", "starting_structure": "a calculated one from the Alexandria database"}, "ground_state": {"method": "r²SCAN", "program": "dft", "energy_above_hull_meV_per_atom": 32, "magnetic_order": "ferromagnetic"}, "notes_on_the_results": {"notes": ["The plasma frequency is 5.87 eV at 9° from [101], 5.63 along b and 5.45 at 9° from [10−1], with a root mean square of 5.65.", "The resistivity times λ is 10.6 × 10⁻¹⁶ Ω m² at 17° from the normal to the ab plane, 11.2 along b and 11.9 at 17° from a, with a harmonic mean of 11.2.", "The mean plasma frequency is 4.84 eV for the majority spin and 2.92 eV for the minority spin, which add in squares. In these sums the two spins have 0.12 and 0.35 states per eV and atom, with root-mean-square velocities of 10.2 and 3.62 × 10⁵ m/s. With one relaxation time, the current's spin polarisation is 47%, in favour of the majority spin."]}, "run_times": {"this_property": ["r²SCAN single point with band energies, 19 runs (6 atoms, 972 k-points, spin-polarised): from 16 s (bands at 567 k-points) to 35 s (bands at 457 k-points) on 16 vCPUs, summing to 8.2 min.", "BoltzTraP2, band interpolation and Boltzmann transport, 3 runs (6 atoms, 11 bands): from 22 s (249 irreducible k-points) to 34 s (1,828 irreducible k-points) on 4 vCPUs (AMD EPYC), summing to 79 s.", "BoltzTraP2, band interpolation and Boltzmann transport (6 atoms, 11 bands, 5,109 irreducible k-points): 1.9 min on 32 vCPUs (AMD EPYC).", "Together these used 3.3 vCPU-hours."]}}